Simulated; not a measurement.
{"formula": "TeSe2O6", "space_group": "P2_1/c", "property": "Seebeck coefficient against doping and temperature", "of": {"carriers": "electrons"}, "method": {"name": "Boltzmann equation at a constant relaxation time, on r²SCAN's bands with spin–orbit coupling", "program": "The DFT code and BoltzTraP2 26.3.1", "known_error": "In our only tests with gaps over 1 eV in r²SCAN, on three oxides and TiCoSb, whose gaps reach 2.2 eV, it fell short of all 14 measured coefficients, typically by a third. Our checks add no k-points between the lines that a note describes, so a value can occasionally be off by several times what they show, above all where many bands cross near an edge, as in a supercell."}, "notes": ["Each mass is that of one parabolic band with as many electrons and the same conductivity or Seebeck coefficient.", "The values without an axis are for grains of all orientations side by side. In so low a symmetry the axes are the conductivity's principal ones, which are found anew at each doping and temperature.", "While one sign of carrier conducts, the coefficient depends on how the relaxation time changes with energy, and not on its length. The second set of values has scattering in proportion to the density of states, which in doped crystals missed measurements by more, nearly always falling short, and sometimes had the wrong sign.", "Doping only moves the Fermi level in the static crystal's bands, which is crude at 10²¹ per cm³. Phonon drag and polarons are left out, and whether the crystal can be so doped or so heated isn't calculated.", "The remaining notes are on the crystal's structure and ground state.", "The gap in r²SCAN is typically 20 to 30% too narrow, by our tests.", "With spin–orbit coupling a gap in r²SCAN is usually too narrow, so it needn't be nearer the real one than the gap without."], "caution": "Some of these results are doubtful; see the notes after them.", "structure": {"cell": {"a": 4.93, "b": 8.901, "c": 7.157, "beta": 109.36}, "sites": [["Te", "2a", 0, 0, 0], ["Se", "4e", 0.3584, 0.1459, 0.6765], ["O", "4e", 0.0958, 0.0486, 0.7306], ["O", "4e", 0.2504, 0.1723, 0.1893], ["O", "4e", 0.37, 0.6478, 0.5986]], "relaxed_in": "r²SCAN", "starting_structure": "a calculated one from the Open Quantum Materials Database"}, "values": {"net_doping_per_cm3": [1e+18, 1e+19, 1e+20, 1e+21], "seebeck_coefficient_microvolt_per_K": {"300 K": [-415, -226, -99, -56], "600 K": [-554, -360, -195, -97], "900 K": [-651, -454, -270, -127]}, "seebeck_coefficient_with_scattering_by_density_of_states_microvolt_per_K": {"300 K": [-353, -164, -15, 29], "600 K": [-450, -255, -79, 15], "900 K": [-529, -332, -144, -13]}, "seebeck_coefficient_by_axis_microvolt_per_K": {"best conducting": {"300 K": [-413, -224, -93, -61], "600 K": [-544, -350, -185, -102], "900 K": [-640, -443, -260, -130]}, "second": {"300 K": [-418, -230, -106, -52], "600 K": [-564, -370, -206, -91], "900 K": [-661, -464, -279, -120]}, "third": {"300 K": [-416, -228, -105, -51], "600 K": [-558, -364, -199, -98], "900 K": [-658, -461, -276, -137]}}, "conductivity_over_relaxation_time_1e18_per_ohm_m_s": {"300 K": [0.062, 0.61, 5.0, 27], "600 K": [0.047, 0.46, 4.0, 23], "900 K": [0.032, 0.32, 2.9, 20]}, "conductivity_over_relaxation_time_by_axis_1e18_per_ohm_m_s": {"best conducting": {"300 K": [0.098, 0.95, 7.5, 37], "600 K": [0.07, 0.69, 5.8, 32], "900 K": [0.046, 0.46, 4.2, 27]}, "second": {"300 K": [0.071, 0.69, 6.0, 35], "600 K": [0.056, 0.55, 4.9, 31], "900 K": [0.041, 0.4, 3.8, 26]}, "third": {"300 K": [0.018, 0.17, 1.4, 7.9], "600 K": [0.014, 0.13, 1.2, 7.0], "900 K": [0.0096, 0.095, 0.88, 6.1]}}, "undoped_seebeck_coefficient_microvolt_per_K": {"900 K": 209}, "undoped_seebeck_coefficient_with_scattering_by_density_of_states_microvolt_per_K": {"900 K": -261}, "undoped_seebeck_coefficient_by_axis_microvolt_per_K": {"best conducting": {"900 K": 330}, "second": {"900 K": 189}, "third": {"900 K": null}}, "undoped_conductivity_over_relaxation_time_1e18_per_ohm_m_s": {"900 K": 2.1e-05}, "undoped_conductivity_over_relaxation_time_by_axis_1e18_per_ohm_m_s": {"best conducting": {"900 K": 2.9e-05}, "second": {"900 K": 2.9e-05}, "third": {"900 K": 3.6e-06}}, "undoped_carriers_of_each_sign_per_cm3": {"900 K": 270000000000000.0}, "fermi_level_above_the_conduction_band_bottom_eV": {"300 K": [-0.06, 0.01, 0.12, 0.29], "600 K": [-0.19, -0.07, 0.07, 0.26], "900 K": [-0.37, -0.19, 0.0, 0.22]}, "conductivity_mass_in_electron_masses": {"300 K": [0.45, 0.46, 0.57, 1.1], "600 K": [0.6, 0.62, 0.71, 1.2], "900 K": [0.88, 0.88, 0.96, 1.4]}, "seebeck_mass_in_electron_masses": {"300 K": [0.54, 0.56, 0.77, 1.9], "600 K": [0.8, 0.82, 0.99, 1.7], "900 K": [1.1, 1.1, 1.2, 1.6]}, "highest_power_factor_over_relaxation_time_1e10_W_per_m_K2_s": {"300 K": 8.3, "600 K": 22, "900 K": 33}, "doping_at_that_power_factor_per_cm3": {"300 K": 1e+21, "600 K": 8e+20, "900 K": 7e+20}, "seebeck_coefficient_at_that_power_factor_microvolt_per_K": {"300 K": -56, "600 K": -104, "900 K": -148}, "with_a_coefficient_of_at_least_100_microvolt_per_K": {"highest_power_factor_over_relaxation_time_1e10_W_per_m_K2_s": {"300 K": 4.9}, "doping_at_that_power_factor_per_cm3": {"300 K": 1e+20}, "seebeck_coefficient_at_that_power_factor_microvolt_per_K": {"300 K": -100}}, "gap_of_these_bands_eV": 2.06}, "ground_state": {"method": "r²SCAN", "program": "dft", "energy_above_hull_meV_per_atom": 72, "magnetic_order": "none"}, "notes_on_the_results": {"notes": ["The bands have a gap of 2.06 eV, against a gap of 2.19 eV without spin–orbit coupling.", "Within 0.3 eV of their bottom, the conduction bands have minima at the zone-boundary point k = (0.5, 0, 0) (one valley) and at Γ (one valley, 0.12 eV higher). Here k is in the reciprocal axes of the conventional cell. Valleys with a barrier of under 15 meV between them count as one. Where two bands cross, the interpolation can make the crossing look like a valley.", "The sums count the calculated bands' states within 1.2 eV of the band edges, with BoltzTraP2's limit on the Fermi function's argument (fd._FD_XMAX) set to 60. For the second set, our script finds the mean squared velocity at each energy in bins of 0.005 meV, on up to eight randomly shifted k-meshes.", "BoltzTraP2 interpolated the bands from 1,380 k-points that symmetry leaves distinct, and misses further points near the edges by about 1 meV. The crystal's lattice planes lie up to 8.9 Å apart, so each k-point near a band edge was put on a line of 12 across the zone, at right angles to those planes. As a check, the sums were repeated with lines of half as many, and with a Fourier series that is smoother from one line to the next, each time with other random shifts. That changes the given tables of Seebeck coefficients and conductivities by 4% or less, with a coefficient's size taken as at least 86 μV/K and at most 500. Any that it changes by over 5%, or doesn't give, is null, as is an axis's coefficient wherever its conductivity is. So is any mass or power factor that rests on one, or itself changes by over 10%, or whose best doping isn't settled.", "The undoped values hang on the gap, and the coefficient above all on the assumption that electrons and holes have the same relaxation time. At 900 K the two sets disagree even in its sign, so the bands alone don't settle it. At 900 K they hold only for a perfect crystal, since a real one's defects can outnumber so few carriers. At 300 and 600 K so few carriers cross the gap that they aren't given.", "The highest power factor is sought among the dopings of 10¹⁷ to 10²¹ per cm³ that give the coefficient the carriers' own sign, and leave the Fermi level within 0.5 eV of the gap. At 300 K it is still rising at one of those limits. At 300 K its coefficient is under 100 μV/K in size, so the carriers' own conduction of heat would leave a poor thermoelectric."]}, "run_times": {"this_property": ["r²SCAN+SOC single point with band energies, 4 runs (18 atoms, 40 k-points): from 29 s (bands at 52 k-points) to 68 s (bands at 186 k-points) on 16 vCPUs (AMD EPYC), summing to 3.4 min.", "r²SCAN+SOC single point with band energies, 5 runs (18 atoms, 40 k-points): from 62 s (bands at 189 k-points) to 2.0 min (bands at 190 k-points) on 16 vCPUs (Intel Xeon), summing to 7.1 min.", "BoltzTraP2, band interpolation and Boltzmann transport, 3 runs (18 atoms, 6 bands): from 13 s to 23 s (both of those: 1,380 irreducible k-points) on 4 vCPUs (Intel Xeon), summing to 58 s.", "BoltzTraP2, band interpolation and search for valleys (18 atoms, 6 bands, 439 irreducible k-points): 4 s on 4 vCPUs (AMD EPYC).", "Together these used 2.9 vCPU-hours."]}}